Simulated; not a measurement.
{"formula": "InAlSb2", "space_group": "I-42d", "property": "point defect", "of": {"defect": "interstitial H"}, "method": {"name": "r²SCAN+rVV10 supercell at one k-point, searched from several starting structures in PBEsol, corrected for its size, and set against HSE06's band edges", "program": "VASP 6.6.1, with our DFT code for the band edges and the permittivity, and pydefect 0.10.1 for the correction", "known_error": "Hydrogen's levels were 0.07 eV from measured ones on average in eight semiconductors; formation energies were 0.5 eV off for Schottky and Frenkel pairs, nearly all in halides, and a like calculation of neutral oxygen vacancies was 0.8 eV off."}, "notes": ["Charges from +1 to −1 were calculated, in a supercell of 48 atoms whose images lie 11.8 Å apart. There, at one mean-value k-point, away from Γ, VASP relaxed ten defect structures with PBEsol, and then, with r²SCAN+rVV10, the best at each charge that the defect held. A relaxation stops, often at its first step in the second functional, once it is predicted to gain under 4 meV more in the first or 8 meV in the second, and that gain is counted. One that runs out of steps may have up to 50 meV left. The size correction (after Kumagai and Oba) uses a static permittivity of 13.6 to 13.8 by axis.", "H₂ is taken as no richer than at 1000 K and 1 bar, and all else is at 0 K.", "Only its likeliest places were calculated, so a lower one may have been missed. Only the nearest neighbours are listed, so longer bonds may be left out.", "The remaining notes are on the crystal's structure and ground state.", "Without spin–orbit coupling, a narrow gap in r²SCAN+rVV10 of a compound of Sb, Te, Hg or Tl can be too wide as well as too narrow.", "With spin–orbit coupling a gap in r²SCAN+rVV10 is usually too narrow, so it needn't be nearer the real one than the gap without."], "structure": {"cell": {"a": 6.335, "c": 12.634}, "sites": [["In", "4a", 0, 0, 0], ["Al", "4b", 0, 0, 0.5], ["Sb", "8d", 0.271, 0.25, 0.125]], "relaxed_in": "r²SCAN+rVV10", "starting_structure": "a calculated one from the Alexandria database"}, "values": {"host_band_gap_eV": 1.33, "stable_charges": [1, -1], "transition_levels": [{"charges": "+1/-1", "above_valence_band_eV": 0.51, "below_conduction_band_eV": 0.82}], "formation_energy_with_fermi_level_at_valence_band_top_eV": {"+1": 1.38, "-1": 2.4}, "formation_energy_with_fermi_level_in_mid_gap_eV": 1.73, "growth_for_these_energies": {"favours_the_defect": "most", "chemical_potentials_from_elements_at_0_K_eV": {"H": -0.71}, "in_equilibrium_with": ["H₂ gas at 1000 K and 1 bar"]}}, "ground_state": {"method": "r²SCAN+rVV10", "program": "our DFT code", "energy_above_hull_meV_per_atom": 0, "magnetic_order": "none"}, "notes_on_the_results": {"notes": ["Aligned by the mean electrostatic potential, HSE06's valence-band top lies 0.17 eV below r²SCAN+rVV10's, and its conduction-band bottom 0.07 eV above r²SCAN+rVV10's, whose gap is 1.09 eV with the supercell's settings. These values leave out spin–orbit coupling, which narrows the ground state's gap by 0.20 eV. Unless it is said below, a deep level stays put while those edges move, so its depth changes by that edge's shift.", "The level (+1/−1) takes more than one electron at once (negative U), and there the charge 0 lies 0.48 eV higher by a hydrogen-like estimate.", "At a charge of +1, it has 1 Sb at 1.76 Å and 1 In at 2.00 Å. At a charge of −1, it has 1 Al at 1.63 Å, and one Al atom has moved 0.9 Å towards it."]}, "run_times": {"this_property": ["Our DFT code, r²SCAN single point, 2 runs (8 atoms): 6 s (36 k-points) and 11 s (147 k-points) on 4 vCPUs (AMD EPYC).", "Our DFT code, r²SCAN single point with band energies, 3 runs (8 atoms): from 6 s (36 k-points, bands at 7 k-points) to 11 s (36 k-points, bands at 39 k-points) on 4 vCPUs (AMD EPYC), summing to 26 s.", "Our DFT code, HSE06 single point with band energies (8 atoms, 75 k-points, bands at 2 k-points): 57 s on 16 vCPUs (AMD EPYC).", "Our DFT code, r²SCAN DFPT Γ-point phonons, permittivity and Born charges with their ground state (8 atoms, 5×5×5 k-mesh, further k-points of its own for the field's response): 41 s on 16 vCPUs (AMD EPYC).", "pydefect, finite-size charge corrections, 10 runs: 2 to 3 s each on 4 vCPUs (AMD EPYC), summing to 25 s.", "Its runs, timed or not, include those on the perfect crystal, and any on an element, but not those behind its hull of competing phases."]}}